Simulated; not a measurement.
{"reaction": "[VO₂(H₂O)₄]⁺ + H₂O₂ ⇌ [VO(O₂)(H₂O)₄]⁺ + H₂O", "what": "Exchange of hydroxide, oxide or water for H₂O₂, to give V(V) with 1 × peroxide, at a net charge of +1", "ligand": {"name": "peroxide", "as_a_neutral_molecule": "H₂O₂", "SMILES_without_its_movable_protons,_and_with_its_donors_numbered": "[O-:1][O-:2]"}, "about": "An equilibrium in water at 25 °C and infinite dilution, of the sort that decides what wet etches, cleans and polishes dissolve and keep in solution. A complex here has one central atom, and is given in its lowest form found, with whatever number of bound waters that has. Ions and ligands are crossed to fill series, so many of these species would really precipitate, polymerise or react further, or form too slowly to be seen, and none of that is considered.", "series": ["Exchange of hydroxide, oxide or water for H₂O₂, to give M(V) with 1 × peroxide, at a net charge of +1", "Exchange of hydroxide, oxide or water for L, with a charge of 0, to give V(V) with 1 × L, at a net charge of +1", "Exchange of hydroxide, oxide or water for H₂O₂, to give V(V) with n × peroxide, at a net charge of +1", "Exchange of hydroxide, oxide or water for H₂O₂, to give V(V) with 1 × peroxide, at a net charge of q"], "method": {"solvent": "There are two models of the water, both inside a continuum. The fuller one gives each solute 12 explicit outer waters, beyond any that are bound to its centre. The other has no outer waters. The continuum has no hydrogen bonds, and hydrates small or highly charged ions too weakly, so without outer waters a reaction that neutralises charge is often too favourable by many powers of ten.", "structures": "The learned potential OrbMol-v2, with a cheap continuum and corrections from DFT, searched the number of bound waters, the donors, the protons' places, the shape and the conformation. The lowest forms were then relaxed in B3LYP-D4 by PySCF, in C-PCM water with SMD's radii, with def2-SVP on H to F, def2-TZVP on heavier atoms (less the main groups' f functions), and diffuse functions on N, chalcogens and halogens. They were ranked by their free energy in ωB97M-V, the main method, less 8 kJ/mol for each bound water, which is our estimate of its gain from outer waters. The lowest was given outer waters, as were any close second and any likely form with one or two more bound waters, which may last only among outer ones. The lowest of those was then taken, by that method and the potential's vibrations, or by DFT's own where those were in doubt. It's used in every method. The model with no outer waters uses the form from which that cluster was begun, which needn't be its own lowest. Except under its clusters, a species is described below as it is with no outer waters.", "outer_waters": "The learned potential searched about 250 arrangements of the outer waters on that form, and B3LYP-D4 relaxed the whole of the likeliest cluster in which the solute keeps its protons and ligands. Its vibrations are from one-sided differences of DFT's forces, less the potential's estimate of their anharmonic error. A solute X has the chemical potential of X(H₂O)₁₂, less that of (H₂O)₁₂ at a twelfth of the liquid's concentration. One minimum so stands for the liquid's many arrangements. Bound waters may come off as it relaxes, which leaves more than 12 outer ones, and those further ones are subtracted at water's own chemical potential. The solute's conformation isn't searched again among the waters, so it may keep an inner hydrogen bond that they would really open. A free ligand, or an ion with only water's ligands, usually has the mean of two or three independent searches. Any CCSD(T) value with outer waters is ωB97M-V's, plus what CCSD(T) changes in the reaction without them, in which each proton is for this counted as H₃O⁺ less H₂O. There is none if a species has another form among the waters.", "free_energies": "All methods share the terms for nuclear motion: a rigid rotor with B3LYP-D4's unscaled harmonic vibrations, from differences of its forces, with Grimme's free-rotor entropy for modes under about 100 cm⁻¹. Small imaginary wavenumbers, which waters' nearly free turns often give, count as real. The terms include the spin's multiplicity and the symmetry number, which for a complex and its clusters is that of its donors on the nearest ideal polyhedron, halved if it's chiral and its ligand isn't. A linear complex has the whole molecule's, if that is larger. Other forms, conformers and orbital degeneracy aren't counted. Solutes are at 1 mol/L, and water is the pure liquid.", "stand_ins": "So it searched again, with a closed-shell element standing in for the centre, for the outer waters of [VO₂(H₂O)₄]⁺, and for the outer waters of [VO(O₂)(H₂O)₄]⁺. DFT relaxed both results with the real element, and the second was taken if it was clearly lower or a new form.", "energies": "Final energies are single points by PySCF, in the def2-TZVPD basis with density fitting, in SMD's continuum of water at 25 °C, with SMD18's radii for Br and I and at least 2 Å for each metal. Elements past Kr have def2's scalar-relativistic core potentials, and there is no other relativity, no spin–orbit coupling and no counterpoise correction. The second continuum is C-PCM, with 1.2 times the van der Waals radii (1.32 Å for H, and at least 2.4 Å for metals) and no surface tensions. The values in a vacuum are on the same structures. There most ions with two or more negative charges don't bind their last electrons, which only the basis holds in. CCSD(T) is a composite estimate of its basis limit in a vacuum, with ωB97M-V's solvation energy added: Hartree–Fock in quadruple zeta, MP2's correlation extrapolated from triple and quadruple zeta (both by PySCF), and Psi4's DLPNO-CCSD(T) less its local MP2 in triple zeta, with its normal cut-offs, but for a tight one on pairs and looser ones on triples. The bases are jun-cc-pV(n+d)Z for H, B to F and Al to Cl, cc-pwCVnZ for the d block, and aug-cc-pwCVnZ less its highest diffuse shell for the heavier p block, with core potentials from Cu on. The d block's outer cores and the heavier p block's d shells are correlated, and other cores are frozen. On 14 small reactions of ours, the local approximation was 0.014 eV (0.6% of their mean size) from canonical CCSD(T) on average, and at most 0.04 eV (3%), and bound every complex a little too weakly. The local approximation can err more for a metal's oxo ions than for other species. On seven such reactions it was within 0.04 eV of canonical CCSD(T) for four, and off by 1.0, 2.2 and 2.3 powers of ten for the rest, the last being for HMnO₄'s pKa with no outer waters, which it puts at −2.0 against the canonical −4.3 (about 50% off).", "water": "With outer waters, a water molecule's chemical potential is the step from (H₂O)₁₂ to (H₂O)₁₃, by the means of about 16 searches of each. Without them, it's that of one molecule in the continuum, at 55.34 mol/L.", "properties": "Charges, spins and Wiberg's bond orders are of ωB97M-V's orbitals in SMD, in intrinsic atomic orbitals that are built on the free atoms' Hartree–Fock orbitals. The frontier levels are that calculation's too, where the lowest empty one is often a diffuse state, and the dipole is about the centre of mass.", "tests": "Of 464 species that were searched again with twice the starts, 13 came out over 14 kJ/mol lower with outer waters, which is 2.5 powers of ten in a constant, and 13 as much higher. The largest fall was 25 kJ/mol. Of 925 searches of outer waters on ions that had several, 1 ended over 25 kJ/mol above their middle one, or the lower of two. Such a stray is left out, but wouldn't be noticed in a complex with a ligand, which nearly always has only one. In 189 reactions with no outer waters, ωB97M-V/def2-QZVPPD was 2.9 kJ/mol from the main method on average (4.2% of their free energies' mean size). In 189 reactions with no outer waters, ωB97M-V by Psi4 was 0.9 kJ/mol from the main method on average (1.3% of their free energies' mean size).", "runs": "The runs below include those on rival forms, whose warnings needn't apply to the forms that are used."}, "results": [{"model": "with 12 outer waters", "equation": "[VO₂(H₂O)₄]⁺ + H₂O₂ ⇌ [VO(O₂)(H₂O)₄]⁺ + H₂O", "known_error": "We found too few measured constants of this sort to check it. As a rough guide, this is the check of our binding constants. Against 553 binding constants that were measured, or follow from measured constants, ωB97M-V's values with 12 outer waters were 2.5 powers of ten off on average (50% of their mean size), with a mean error of +1.8.", "scatter": "Independent searches of one solute's outer waters scatter by about 6 kJ/mol, which here is a standard deviation of about 1.3 in the value.", "log₁₀ K of exchange": {"ωB97M-V": 6.7, "PBE0-D3(BJ)": 6.6, "r²SCAN-D4": 8.3, "CCSD(T)": 5.6}, "agreement": "The 4 methods agree in sign, and span 2.7, or 40% of ωB97M-V's value. They share the structures and the model of the water, whose errors aren't in that spread."}, {"model": "with no outer waters", "equation": "[VO₂(H₂O)₄]⁺ + H₂O₂ ⇌ [VO(O₂)(H₂O)₄]⁺ + H₂O", "known_error": "We found too few measured constants of this sort to check it. As a rough guide, this is the check of our binding constants. Against 553 binding constants that were measured, or follow from measured constants, ωB97M-V's values with no outer waters were 9.3 powers of ten off on average (185% of their mean size), with a mean error of +9.3.", "log₁₀ K of exchange": {"ωB97M-V": 6.5, "PBE0-D3(BJ)": 6.7, "r²SCAN-D4": 9.1, "LC-ωPBE-D3(BJ)": 6.1, "CCSD(T)": 5.4}, "agreement": "The 5 methods agree in sign, and span 3.7, or 57% of ωB97M-V's value. They share the structures and the model of the water, whose errors aren't in that spread.", "in_another_continuum": {"ωB97M-V in C-PCM": 6.7}}], "free_energy's_parts_kJ_per_mol": {"ωB97M-V energy in a vacuum": -56.6, "ωB97M-V SMD solvation": 5.2, "B3LYP-D4 nuclear motion, with spin and symmetry": 14.3, "total with no outer waters": -37.1, "ωB97M-V change to the model with outer waters": -1.4, "total with 12 outer waters": -38.5}, "species": [{"species": "[VO₂(H₂O)₄]⁺", "spin": "singlet", "coordination_number": 6, "shape": "distorted octahedral", "opposite_each_other": ["H₂O and H₂O", "H₂O and O", "H₂O and O"], "bonds_to_the_centre": [{"donor": "O", "B3LYP-D4_lengths_Å": [1.603, 1.603], "ωB97M-V_bond_orders": [1.93, 1.93]}, {"donor": "H₂O", "B3LYP-D4_lengths_Å": [2.057, 2.058, 2.253, 2.256], "ωB97M-V_bond_orders": [0.34, 0.34, 0.18, 0.18]}], "ωB97M-V_charges_e": {"V": 1.41, "H₂O, on average": 0.17, "O, on average": -0.55}, "most_positive_proton": {"on": "O", "ωB97M-V_charge_e": 0.45, "B3LYP-D4_bond_length_Å": 0.973}, "ωB97M-V_levels_eV": {"highest filled": -10.838, "lowest empty": -0.343}, "ωB97M-V_dipole_D": 14.75, "ωB97M-V_SMD_solvation_energy_kJ_per_mol": -408.0, "CCSD_T1_diagnostic": 0.0284, "B3LYP-D4_zero_point_energy_kJ_per_mol": 280.5, "symmetry_number": 2, "searched": {"relaxations by the learned potential": 264, "constitutions ranked by DFT": 20, "forms that DFT began to relax": 6}, "other_forms": [{"form": "[VO₂(H₂O)₃]⁺", "spin": "singlet", "shape": "trigonal bipyramidal", "donors": {"H₂O": 3, "O": 2}, "free_energy_above_it_with_no_outer_waters_kJ_per_mol": {"ωB97M-V": 1.6, "PBE0-D3(BJ)": -1.0, "r²SCAN-D4": 6.1, "LC-ωPBE-D3(BJ)": -2.3}}, {"form": "[VO(OH)₂(H₂O)]⁺", "spin": "singlet", "shape": "tetrahedral", "donors": {"O": 1, "H₂O": 1, "OH": 2}, "free_energy_above_it_with_no_outer_waters_kJ_per_mol": {"ωB97M-V": 14.8, "PBE0-D3(BJ)": 5.2, "r²SCAN-D4": 15.1, "LC-ωPBE-D3(BJ)": 8.6}}], "its_clusters_with_outer_waters": [{"hydrogen_bonds_given_to_the_outer_waters": 8, "hydrogen_bonds_taken_from_them": 4, "ωB97M-V_charge_on_them_e": 0.47, "B3LYP-D4_bonds_to_the_centre_Å": {"O": [1.614, 1.616], "H₂O": [2.021, 2.034, 2.223, 2.29]}, "ωB97M-V_chemical_potential_less_that_with_no_outer_waters_kJ_per_mol": -29.9}, {"hydrogen_bonds_given_to_the_outer_waters": 8, "hydrogen_bonds_taken_from_them": 4, "ωB97M-V_charge_on_them_e": 0.47, "B3LYP-D4_bonds_to_the_centre_Å": {"O": [1.613, 1.618], "H₂O": [2.015, 2.041, 2.238, 2.266]}, "ωB97M-V_chemical_potential_less_that_with_no_outer_waters_kJ_per_mol": -30.5}, {"hydrogen_bonds_given_to_the_outer_waters": 8, "hydrogen_bonds_taken_from_them": 3, "ωB97M-V_charge_on_them_e": 0.52, "B3LYP-D4_bonds_to_the_centre_Å": {"O": [1.615, 1.62], "H₂O": [2.019, 2.035, 2.179, 2.3]}, "ωB97M-V_chemical_potential_less_that_with_no_outer_waters_kJ_per_mol": -39.1}]}, {"species": "H₂O₂", "spin": "singlet", "the_ligands'_movable_protons_are_on": {"O": 2}, "most_positive_proton": {"on": "O", "ωB97M-V_charge_e": 0.427, "B3LYP-D4_bond_length_Å": 0.975}, "ωB97M-V_most_negative_donor's_charge_e": -0.43, "ωB97M-V_levels_eV": {"highest filled": -11.226, "lowest empty": 1.436}, "ωB97M-V_dipole_D": 2.77, "ωB97M-V_SMD_solvation_energy_kJ_per_mol": -37.8, "CCSD_T1_diagnostic": 0.012, "B3LYP-D4_zero_point_energy_kJ_per_mol": 68.7, "symmetry_number": 2, "searched": {"relaxations by the learned potential": 88, "constitutions ranked by DFT": 1, "forms that DFT began to relax": 1}, "its_clusters_with_outer_waters": [{"hydrogen_bonds_given_to_the_outer_waters": 2, "hydrogen_bonds_taken_from_them": 3, "ωB97M-V_charge_on_them_e": 0.06, "ωB97M-V_chemical_potential_less_that_with_no_outer_waters_kJ_per_mol": 17.4}, {"hydrogen_bonds_given_to_the_outer_waters": 2, "hydrogen_bonds_taken_from_them": 3, "ωB97M-V_charge_on_them_e": 0.05, "ωB97M-V_chemical_potential_less_that_with_no_outer_waters_kJ_per_mol": 14.0}, {"hydrogen_bonds_given_to_the_outer_waters": 2, "hydrogen_bonds_taken_from_them": 3, "ωB97M-V_charge_on_them_e": 0.04, "ωB97M-V_chemical_potential_less_that_with_no_outer_waters_kJ_per_mol": 11.1}]}, {"species": "[VO(O₂)(H₂O)₄]⁺", "spin": "singlet", "coordination_number": 7, "shape": "distorted pentagonal bipyramidal", "opposite_each_other": ["H₂O and H₂O", "H₂O and O", "H₂O and O of O₂", "H₂O and O of O₂"], "bonds_to_the_centre": [{"donor": "O of O₂", "B3LYP-D4_lengths_Å": [1.846, 1.848], "ωB97M-V_bond_orders": [0.8, 0.8]}, {"donor": "O", "B3LYP-D4_lengths_Å": [1.576], "ωB97M-V_bond_orders": [2.12]}, {"donor": "H₂O", "B3LYP-D4_lengths_Å": [2.089, 2.095, 2.123, 2.269], "ωB97M-V_bond_orders": [0.33, 0.33, 0.3, 0.17]}], "ωB97M-V_charges_e": {"V": 1.41, "O₂": -0.72, "H₂O, on average": 0.18, "O": -0.43}, "most_positive_proton": {"on": "O", "ωB97M-V_charge_e": 0.448, "B3LYP-D4_bond_length_Å": 0.972}, "ωB97M-V_levels_eV": {"highest filled": -9.729, "lowest empty": -0.31}, "ωB97M-V_dipole_D": 15.01, "ωB97M-V_SMD_solvation_energy_kJ_per_mol": -409.8, "CCSD_T1_diagnostic": 0.0263, "B3LYP-D4_zero_point_energy_kJ_per_mol": 290.7, "symmetry_number": 1, "searched": {"relaxations by the learned potential": 396, "constitutions ranked by DFT": 55, "forms that DFT began to relax": 8}, "other_forms": [{"form": "[VO(O₂)(H₂O)₃]⁺", "spin": "singlet", "shape": "pentagonal pyramidal", "donors": {"O of O₂": 2, "H₂O": 3, "O": 1}, "free_energy_above_it_with_no_outer_waters_kJ_per_mol": {"ωB97M-V": 20.4, "PBE0-D3(BJ)": 14.5, "r²SCAN-D4": 19.7, "LC-ωPBE-D3(BJ)": 16.2}}], "B3LYP-D4_harmonic_wavenumbers_cm⁻¹": "60 133 138 155 164 175 199 215 226 249 261 263 281 314 330 331 366 394 419 459 501 530 571 588 600 697 717 767 1005 1049 1556 1562 1582 1588 3718 3725 3728 3751 3797 3802 3806 3827", "B3LYP-D4_atoms_Å": "V 0.000 0.000 0.000; O -0.700 -1.301 -1.110; O -1.640 -0.315 -0.787; O 1.274 0.604 1.587; O -0.679 -1.200 1.803; O 1.536 -1.415 -0.027; O 0.729 1.012 -0.963; O -1.207 1.455 0.902; H 1.586 1.525 1.569; H 0.947 0.428 2.486; H -1.644 -1.233 1.901; H -0.386 -2.125 1.807; H 2.158 -1.321 0.715; H 1.264 -2.349 -0.055; H -2.135 1.198 1.040; H -0.897 1.827 1.746", "its_clusters_with_outer_waters": [{"hydrogen_bonds_given_to_the_outer_waters": 8, "hydrogen_bonds_taken_from_them": 4, "ωB97M-V_charge_on_them_e": 0.49, "B3LYP-D4_bonds_to_the_centre_Å": {"O of O₂": [1.85, 1.867], "O": [1.594], "H₂O": [2.041, 2.067, 2.096, 2.279]}, "ωB97M-V_chemical_potential_less_that_with_no_outer_waters_kJ_per_mol": -29.4}], "the_first_cluster's_B3LYP-D4_atoms_Å": "V 0.000 0.000 0.000; O -0.098 -1.176 -1.425; O -1.039 -0.144 -1.545; O 0.391 0.471 2.005; O -1.541 -1.291 1.073; O 1.264 -1.537 0.558; O 1.175 0.989 -0.428; O -1.403 1.450 0.305; H 0.587 1.428 2.194; H -0.291 0.202 2.664; H -2.471 -1.246 0.727; H -1.270 -2.240 1.030; H 1.874 -1.392 1.337; H 0.824 -2.421 0.639; H -2.291 1.379 -0.136; H -1.582 1.795 1.223; O -4.097 -1.126 0.200; H -4.201 -0.170 -0.030; H -4.807 -1.343 0.823; O 3.136 -1.081 2.395; H 3.344 -0.168 2.076; H 2.814 -0.964 3.301; O 3.522 1.393 1.234; H 3.272 2.103 1.847; H 2.765 1.329 0.620; O -3.075 -2.141 -2.158; H -2.414 -1.424 -2.151; H -3.598 -1.945 -1.350; O 0.700 3.087 2.544; H 0.891 3.485 1.656; H 1.387 3.409 3.146; O -0.348 -3.694 0.694; H -0.316 -4.445 1.304; H -0.751 -4.024 -0.155; O 1.160 3.832 -0.025; H 1.139 2.909 -0.345; H 0.395 4.258 -0.442; O -3.956 1.481 -0.499; H -4.234 1.807 -1.369; H -4.204 2.181 0.163; O -1.755 -0.210 3.571; H -1.879 -0.805 2.796; H -1.678 -0.780 4.351; O -4.285 3.316 1.451; H -3.501 3.072 1.995; H -5.047 3.220 2.043; O -1.497 -4.331 -1.654; H -2.108 -3.572 -1.842; H -2.059 -5.120 -1.659; O -1.991 2.446 2.738; H -1.996 1.599 3.232; H -1.099 2.832 2.878"}], "run_times": ["a search by a learned potential (OrbMol-v2, with a cheap continuum), with single points by B3LYP-D4 in C-PCM water in PySCF, 4 runs (3 to 16 atoms): 18 to 199 s each on 8 vCPUs (AMD EPYC, Intel Xeon).", "relaxation of the likeliest forms by B3LYP-D4 in C-PCM water, in PySCF, 4 runs (13 to 16 atoms): 42 to 475 s each on 8 vCPUs (AMD EPYC).", "a search by a learned potential (OrbMol-v2, with a cheap continuum), with single points and forces by B3LYP-D4 in C-PCM water in PySCF, 3 runs (18 to 19 atoms): 190 to 446 s each on 8 vCPUs (AMD EPYC).", "relaxation of the likeliest forms by B3LYP-D4 in C-PCM water, in PySCF, 2 runs (3 to 4 atoms): 17 to 22 s each on 4 vCPUs (AMD EPYC).", "vibrations by B3LYP-D4 in C-PCM water, in PySCF, 4 runs (3 to 12 atoms): 5 to 285 s each on 4 vCPUs (AMD EPYC).", "def2-TZVPD single points in PySCF, in four functionals in SMD water, and in ωB97M-V also in C-PCM and a vacuum, 11 runs (3 to 16 atoms): 11 to 543 s each on 4 vCPUs (AMD EPYC, Intel Xeon).", "vibrations by B3LYP-D4 in C-PCM water, in PySCF, 3 runs (13 to 16 atoms): 125 to 209 s each on 16 vCPUs (AMD EPYC).", "a search for forms with more bound waters by a learned potential (OrbMol-v2, with a cheap continuum), with single points by B3LYP-D4 in C-PCM water in PySCF (18 atoms): 81 s on 8 vCPUs (AMD EPYC).", "a search of outer waters by a learned potential (OrbMol-v2, with a cheap continuum), 7 runs (40 to 52 atoms): 616 to 1,132 s each on 32 vCPUs (AMD EPYC, Intel Xeon).", "relaxation with outer waters by B3LYP-D4 in C-PCM water, in PySCF, 11 runs (40 to 52 atoms): 251 to 1,199 s each on 16 vCPUs (AMD EPYC, Intel Xeon).", "a search of outer waters by a learned potential (OrbMol-v2, with a cheap continuum), with a closed-shell stand-in for the centre, 4 runs (51 to 52 atoms): 769 to 1,324 s each on 32 vCPUs (AMD EPYC, Intel Xeon).", "vibrations with outer waters by B3LYP-D4 in C-PCM water, in PySCF, 11 runs (40 to 52 atoms): 796 to 2,043 s each on 32 vCPUs (AMD EPYC, Intel Xeon).", "def2-TZVPD single points in PySCF, in three functionals in SMD water, 4 runs (51 to 52 atoms): 1,116 to 1,702 s each on 16 vCPUs (AMD EPYC, Intel Xeon).", "def2-TZVPD single points in PySCF, in three functionals in SMD water, 3 runs (40 atoms): 822 to 1,223 s each on 8 vCPUs (AMD EPYC)."]}